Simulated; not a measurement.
{"formula": "AgIn3", "space_group": "R-3m", "property": "plasma frequency and Fermi velocity", "method": {"name": "r²SCAN", "program": "The DFT code and BoltzTraP2 26.3.1", "known_error": "In our tests on 28 metals, its plasma frequencies missed the measured ones by 13% in the median and were mostly too high, most of all in the magnets Fe and FeSn, at 1.7 and 2.6 times the measured."}, "notes": ["BoltzTraP2 interpolated the bands from 1909 irreducible k-points. The sums over the Fermi surface are at 300 K, without spin–orbit coupling. The plasma frequency is Drude's, unscreened. All electrons are taken to have one mean free path λ, which isn't calculated. Correlations that make electrons heavier are left out."], "structure": {"cell": {"a": 3.482, "c": 27.002}, "sites": [["Ag", "3a", 0, 0, 0], ["In", "3b", 0, 0, 0.5], ["In", "6c", 0, 0, 0.2563]], "relaxed_in": "r²SCAN", "starting_structure": "a calculated one from the Alexandria database"}, "values": {"plasma_frequency_eV": 7.85, "rms_fermi_velocity_1e5_m_per_s": 12.3, "resistivity_times_mean_free_path_1e-16_ohm_m2": 10.3, "lowest_plasma_frequency_eV": 6.13, "highest_plasma_frequency_eV": 8.58, "resistivity_times_mean_free_path_along_best_axis_1e-16_ohm_m2": 8.82, "resistivity_times_mean_free_path_along_worst_axis_1e-16_ohm_m2": 15.8}, "ground_state": {"method": "r²SCAN", "program": "dft", "energy_above_hull_meV_per_atom": 59, "magnetic_order": "none"}, "notes_on_the_results": {"notes": ["The plasma frequency is 8.58 eV in the ab plane and 6.13 along c, with a root mean square of 7.85. On their own k-mesh, these sums have 0.37 states per eV and atom at the Fermi level.", "The resistivity times λ is 8.82 × 10⁻¹⁶ Ω m² in the ab plane and 15.8 along c, with a harmonic mean of 10.3.", "The remaining notes are on the crystal's structure and ground state.", "Another structure of this formula, one built by analogy with a form of Ag₃In₈Ga, in space group Pm-3m, lies 52 meV per atom below the crystal."]}, "run_times": {"this_property": ["r²SCAN single point with band energies, 5 runs (4 atoms, 578 k-points): from 16 s to 27 s (both of those: bands at 320 k-points) on 4 vCPUs, summing to 1.8 min.", "r²SCAN single point with band energies, 2 runs (4 atoms, 578 k-points): 11 s (bands at 595 k-points) and 29 s (bands at 1,909 k-points) on 16 vCPUs (Intel Xeon).", "BoltzTraP2, band interpolation and Boltzmann transport, 4 runs (4 atoms, 5 bands): from 10 s (88 irreducible k-points) to 26 s (1,909 irreducible k-points) on 4 vCPUs (Intel Xeon), summing to 56 s.", "Together these used 21 vCPU-minutes."]}}